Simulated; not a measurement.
{"formula": "YSn3S6", "space_group": "P2_1/m", "property": "plasma frequency and Fermi velocity", "method": {"name": "r²SCAN", "program": "The DFT code and BoltzTraP2 26.3.1", "known_error": "In our tests on 28 metals, its plasma frequencies missed the measured ones by 13% in the median and were mostly too high, most of all in the magnets Fe and FeSn, at 1.7 and 2.6 times the measured."}, "notes": ["BoltzTraP2 interpolated the bands from 326 irreducible k-points. The sums over the Fermi surface are at 300 K, without spin–orbit coupling. The plasma frequency is Drude's, unscreened. All electrons are taken to have one mean free path λ, which isn't calculated. Correlations that make electrons heavier are left out."], "caution": "Some of these results are doubtful; see the notes after them.", "structure": {"cell": {"a": 11.257, "b": 3.831, "c": 12.776, "beta": 118.07}, "sites": [["Y", "2e", 0.221, 0.25, 0.0668], ["Sn", "2e", 0.3711, 0.25, 0.5143], ["Sn", "2e", 0.6294, 0.25, 0.1492], ["Sn", "2e", 0.9424, 0.25, 0.7449], ["S", "2e", 0.102, 0.25, 0.4017], ["S", "2e", 0.2037, 0.25, 0.8248], ["S", "2e", 0.5852, 0.25, 0.9272], ["S", "2e", 0.6239, 0.25, 0.3517], ["S", "2e", 0.7307, 0.25, 0.7592], ["S", "2e", 0.9783, 0.25, 0.0865]], "relaxed_in": "r²SCAN", "starting_structure": "a calculated one from the Alexandria database"}, "values": {"plasma_frequency_eV": 1.35, "rms_fermi_velocity_1e5_m_per_s": 2.41, "resistivity_times_mean_free_path_1e-16_ohm_m2": 69.4, "lowest_plasma_frequency_eV": 0.69, "highest_plasma_frequency_eV": 1.96, "resistivity_times_mean_free_path_along_best_axis_1e-16_ohm_m2": 33.7, "resistivity_times_mean_free_path_along_worst_axis_1e-16_ohm_m2": 250}, "ground_state": {"method": "r²SCAN", "program": "dft", "energy_above_hull_meV_per_atom": 90, "magnetic_order": "none"}, "notes_on_the_results": {"notes": ["The plasma frequency is 1.96 eV along b, 1.09 at 16° from a and 0.69 at 16° from the normal to the ab plane, with a root mean square of 1.35. On their own k-mesh, these sums have 0.29 states per eV and atom at the Fermi level.", "The resistivity times λ is 33.7 × 10⁻¹⁶ Ω m² along b, 105 at 11° from a and 250 at 11° from the normal to the ab plane, with a harmonic mean of 69.4.", "In this method it has few carriers, whose number rests on a slight overlap of the bands, so these figures are only rough."]}, "run_times": {"this_property": ["r²SCAN single point with band energies, 5 runs (20 atoms, 90 k-points): from 17 s (bands at 50 k-points) to 46 s (bands at 320 k-points) on 16 vCPUs (AMD EPYC), summing to 2.6 min.", "BoltzTraP2, band interpolation and Boltzmann transport, 3 runs (20 atoms, 4 bands): from 2 s (50 irreducible k-points) to 2 s (326 irreducible k-points) on 4 vCPUs (AMD EPYC), summing to 6 s.", "Together these used 42 vCPU-minutes."]}}